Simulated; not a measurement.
{"formula": "PbC4O4", "space_group": "I4_1/amd", "property": "orbital make-up of the electronic states", "method": {"name": "r²SCAN, with Löwdin's projections of the states", "program": "our DFT code", "known_error": "In our tests on 61 crystals, our DFT code and VASP agreed within 0.05 eV on a centre and 1 point on a share nine times in ten, but another choice of orbitals often changes a share by 10 to 60% of itself, and typically moves a centre by 0.1 eV, or by 0.3 for an early metal's d and 0.7 for a metal's p."}, "notes": ["Our DFT code projects the states on free atoms' orbitals, made orthogonal by Löwdin's method, and our own script averages over energy, so counts and shares are approximate.", "A shell's centre is the mean energy of the middle 80% of its filled states, over all its element's atoms, and its marks are the means around their 10% and 90% points. Its count includes its share of the bonds, so a formally empty shell has one too.", "Energies are from the valence-band top, and states are counted down to −12 eV, or −17 for Pb 6s. A shell may have gaps between its marks, so its centre is a mean and needn't be a level. Weight in a distant band can pull a mark far out, and the centre too.", "The shares of the highest filled and the lowest empty state are means over any states that are degenerate with them. Those within 0.3 eV can differ, since a flatter band nearby can outweigh that state.", "The rest of the states lies in shells that aren't named, such as most elements' outer s, or in no orbital, as between the atoms.", "These states are calculated without spin–orbit coupling, which would split Pb 6p.", "The remaining notes are on the crystal's structure and ground state.", "The gap in r²SCAN is typically 20 to 30% too narrow, by our tests."], "caution": "Some of these results are doubtful; see the notes after them.", "structure": {"origin_choice": 2, "cell": {"a": 7.362, "c": 10.344}, "sites": [["Pb", "4a", 0, 0.75, 0.125], ["C", "8e", 0, 0.25, 0.1769], ["C", "8e", 0, 0.25, 0.3166], ["O", "16h", 0, 0.0998, 0.1189]], "relaxed_in": "r²SCAN", "starting_structure": "a calculated one from the Materials Project"}, "values": {"filled_shells": {"Pb 6s": {"electrons_per_atom": 2.0, "centre_eV": -5.11, "lower_mark_eV": -8.1, "upper_mark_eV": -0.5}, "Pb 6p": {"electrons_per_atom": 0.8, "centre_eV": -4.14, "lower_mark_eV": -7.7, "upper_mark_eV": -1.5}, "C 2p": {"electrons_per_atom": 2.3, "centre_eV": -5.13, "lower_mark_eV": -10.9, "upper_mark_eV": -1.2}, "O 2p": {"electrons_per_atom": 4.7, "centre_eV": -3.3, "lower_mark_eV": -7.2, "upper_mark_eV": -0.9}}, "shares_within_0.3_eV_of_the_valence_band_top_percent": {"O 2p": 73, "Pb 6s": 17, "C 2p": 6, "Pb 6p": 1, "the rest": 3}, "shares_within_0.3_eV_of_the_conduction_band_bottom_percent": {"C 2p": 59, "O 2p": 23, "Pb 6p": 13, "the rest": 5}, "shares_of_the_highest_filled_state_percent": {"O 2p": 74, "Pb 6s": 19, "C 2p": 5, "the rest": 3}, "shares_of_the_lowest_empty_state_percent": {"C 2p": 58, "O 2p": 23, "Pb 6p": 14, "the rest": 6}}, "ground_state": {"method": "r²SCAN", "program": "our DFT code", "energy_above_hull_meV_per_atom": 366, "magnetic_order": "none"}, "notes_on_the_results": {"notes": ["What a shell has below the lowest energy that is counted, as in the 2s bands of N, O and F, is left out, so its count can be short. That limit may run through a band here, so the marks and centres of C 2p may depend on it."]}, "run_times": {"this_property": ["Our DFT code, r²SCAN single point with density of states (18 atoms, 5×5×5 k-mesh, 11×11×11 k-mesh for the density of states): 16 s on 16 vCPUs (AMD EPYC)."]}}